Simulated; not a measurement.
{"film": "amorphous sp²-bonded BN", "guest": "Pb", "charge": "0", "method": "Plane-wave PAW DFT in our DFT code, at Γ, in fixed periodic cells with one added atom of the guest. Many starts were proposed by a learned potential, and r²SCAN found every structure here, with a cutoff of 330 eV, coarse grids and a held total spin. Energies are single points at those structures, with a free spin and the program's search for lower electronic states, in r²SCAN, r²SCAN+rVV10 and PBEsol at 570 eV, and in HSE06 and DD-PBE0 at 510 eV. (The cutoffs are smooth, and the program's warnings quote their upper ends, 10% higher.) Another method may prefer another site, spin or path than r²SCAN's. DD-PBE0 is PBE0 with 1/ε∞ of exact exchange, here 0.27. A full shell with a wide gap was tested for a magnetic state only in r²SCAN. There is no spin–orbit coupling, and no thermal or zero-point term. A cell's highest filled and lowest empty Kohn–Sham levels are given where they lie at the guest, shifted for its images, which can put them outside the gap.", "cells": "The film is modelled by 5 periodic cells, with no surface, which were chosen from 12 for a low energy and a wide gap. Each was built from chosen groups, with no dangling bond, by Wooten, Winer and Weaire's bond switching on our own rough springs, at a chosen 2.1 g/cm³, so its chemistry is assumed, and a deposited film has more defects. The learned potential PET-MAD-S 1.6 then relaxed each, with or without a brief anneal, and kept whichever of 20 or more local disturbances lowered it, and r²SCAN+rVV10 relaxed it to zero stress. This record uses 3 of them.", "check_against_measurements": "This film and charge haven't been checked. In the method's main check, which it missed, singly charged ions' barriers in SiO₂ and As₂Se₃ were about a quarter too low. Six looser comparisons were from 56% too low to 31% too high, and four disputed or doubtful measurements were missed by factors of 2 to 9.", "known_errors": "Cells' barriers scatter by a median 21% of their mean. A missed chain leaves a barrier too high, and a missed site too low. Searched twice as hard from another seed, 11 barriers under 2.8 eV moved by a mean of 7% (37% at worst). Higher ones are usually too high: 11 moved by a mean of 12% (39% at worst), mostly downwards. The RPA, at r²SCAN's structures, differed from 113 full shells' barriers by a mean of 4%, and VASP's r²SCAN from 14 barriers by 1%. In cells four times as large, 9 barriers at charge +1 moved by a mean of 1.4%, and 3 other saddles weren't found again. Real films have rarer and deeper traps, and other defects, than a few small cells do.", "film_alone": {"atoms_in_a_cell": {"B": 66, "N": 66}, "density_g_per_cm3": 2.14, "r²SCAN_permittivity_at_Γ_as_a_median_of_three_cells": {"static": 5.74, "optical": 3.69}, "gap_at_Γ_eV": {"r²SCAN": 2.53, "r²SCAN+rVV10": 2.5, "PBEsol": 1.99, "HSE06": 3.39, "DD-PBE0": 4.33}, "flaws_summed_over_these_cells": {"B with 4 bonds": 2}}, "definitions": "A cell's barrier is the highest top on the lowest chain of hops found that takes the guest from its lowest site to a site at least 10 Å away, and counts from the lowest site. The search, in r²SCAN, pulled the guest from the low sites in many directions, ran elastic bands between some of them, converged the saddles that mattered, and relaxed to both sides of each. The other methods were run only at the first site and r²SCAN's one or two highest tops, so they can miss their own highest. It's that atom's own barrier, with no field and no other defect. The charge is the whole cell's, and the barrier has no correction for its images. The film's strain energy is that of its atoms as they stand, with the guest taken away, over the untouched film. Its lasting change compares the last site with the first, each emptied and relaxed. Two of the film's atoms count as bonded up to 0.33 Å over their covalent radii's sum, unless both are Si, Ge, B or P and they share two or more N, O or C neighbours. A bond is listed as broken or made only if their distance also changes by over 0.5 Å, and a metal's contacts with metals, Si or Ge aren't listed.", "this_charge's_mean_energy_over_the_stablest_at_mid-gap_eV": {"r²SCAN": 0.0, "HSE06": 0.0}, "methods_spread_percent_of_r²SCAN's": 8, "methods_agree_on_the_cells'_order": true, "by_cell": {"cell 1": {"search": "5 paths that a learned potential proposed, 503 pulls (147 of them drawing together atoms of the film that had lost a bond) and 13 bands met 202 sites and 40 converged saddles, in 39,941 force calls, of which the last 14,539 gained little or nothing.", "r²SCAN": {"lowest_site": {"film's_bonds_changed": {"broken": {"B–N": 11}, "made": {"B–N": 15}}, "neighbours_Å": "N 2.40, B 2.40, N 2.56", "guest's_Bader_charge_e": 0.74, "cell's_moment_μB": 0, "highest_filled_level": {"over_the_film's_valence_edge_eV": 0.3, "share_on_the_guest": 0.33}, "film's_strain_energy_eV": -1.36, "atoms_within_3.6_Å_of_the_guest_xyz": "N 1.37 -1.25 -1.52; B -0.26 -2.36 0.39; N 2.44 -0.09 0.78; B 2.57 -1.21 -0.41; B 1.38 -0.38 -2.70; N -2.47 -0.81 1.76; B -1.51 -1.73 2.29; N 0.36 -3.26 -0.53; B 3.04 1.22 0.74; B 1.04 -2.71 -1.72; N -1.02 -2.85 1.49; N -2.60 1.67 1.65; B -2.45 0.52 2.46"}, "highest_top": {"distance_from_the_lowest_site_Å": 9.1, "film's_bonds_changed_since_then": {"broken": {"B–N": 3}, "made": {"B–N": 5}}, "neighbours_Å": "B 2.25, B 2.54, N 2.56, N 2.65, B 2.68, N 2.71, N 2.72, B 2.82, B 2.85", "guest's_Bader_charge_e": 0.85, "cell's_moment_μB": 0, "highest_filled_level": {"over_the_film's_valence_edge_eV": 0.73, "share_on_the_guest": 0.22}, "lowest_empty_level": {"over_the_film's_valence_edge_eV": 1.87, "share_on_the_guest": 0.28}, "film's_strain_energy_eV": 1.74, "atoms_within_3.6_Å_of_the_guest_xyz": "B -0.73 -2.05 0.56; B 2.22 -1.00 -0.71; N 1.99 0.14 -1.61; N 2.51 -0.63 0.60; B 0.61 2.37 1.09; N -2.24 0.30 1.49; N -0.82 2.47 0.79; B 2.08 1.52 -1.13; B -1.53 1.59 1.75; B 0.49 -2.36 -1.53; B 1.04 -0.12 -2.70; N 0.24 -1.37 -2.59; N 1.88 2.33 0.22; N -0.76 -2.83 -0.65; B -0.90 2.91 -0.56; N -1.38 -2.01 1.91; B -1.84 -0.75 2.46; B -3.16 -0.36 0.53; N 1.87 -2.43 -1.13; N -3.37 0.16 -0.80; N 1.19 2.39 2.38"}, "hops": [{"top_eV": 3.08, "neighbours_at_the_top_Å": "B 2.81, B 2.84", "next_site_eV": 2.72, "neighbours_there_Å": "B 2.46, N 2.48", "guest_moves_Å": 2.4, "film's_largest_move_Å": 1.0}, {"top_eV": 2.98, "neighbours_at_the_top_Å": "N 2.43, N 2.71", "next_site_eV": 2.54, "neighbours_there_Å": "N 2.60, N 2.74", "guest_moves_Å": 1.8, "film's_largest_move_Å": 0.4}, {"top_eV": 3.18, "neighbours_at_the_top_Å": "B 2.40, N 2.66", "next_site_eV": 2.7, "neighbours_there_Å": "B 2.50, N 2.50, N 2.70", "guest_moves_Å": 2.6, "film's_largest_move_Å": 0.3}, {"top_eV": 5.19, "top_is": "the highest point of a pull or a band, as no saddle converged", "neighbours_at_the_top_Å": "N 2.33, B 2.54", "next_site_eV": 2.64, "neighbours_there_Å": "N 2.25, B 2.47", "guest_moves_Å": 1.3, "film's_largest_move_Å": 1.3}, {"neighbours_at_the_top_Å": "B 2.25, B 2.54, N 2.56, N 2.65, B 2.68, N 2.71, N 2.72, B 2.82, B 2.85", "next_site_eV": 4.45, "neighbours_there_Å": "N 2.48, B 2.54, N 2.63, B 2.64, N 2.74, B 2.84", "guest_moves_Å": 4.4, "film's_largest_move_Å": 0.6}], "film's_bonds_changed_at_the_end": {"broken": {"B–N": 4}, "made": {"B–N": 5}}, "lasting_change_in_the_film_eV": 1.67}}, "cell 2": {"search": "6 paths that a learned potential proposed, 316 pulls (29 of them drawing together atoms of the film that had lost a bond) and 9 bands met 95 sites and 29 converged saddles, in 16,388 force calls, of which the last 7,272 gained little or nothing.", "r²SCAN": {"lowest_site": {"film's_bonds_changed": {"broken": {"B–N": 3}, "made": {"B–N": 4}}, "neighbours_Å": "N 2.27, N 2.67, B 2.79", "guest's_Bader_charge_e": 1.25, "cell's_moment_μB": 0, "film's_strain_energy_eV": 1.16, "atoms_within_3.6_Å_of_the_guest_xyz": "N -0.66 -2.04 0.76; N -0.62 0.75 2.48; B -1.62 1.50 1.72; N 1.53 -2.35 -0.11; N 0.70 -0.46 -2.68; N -1.29 0.97 -2.42; B 0.50 -2.80 0.86; B 0.04 0.83 -2.95; B -0.20 -1.64 -2.70; N -2.81 0.64 1.48; B 1.58 -2.47 -1.52; B 2.15 -0.45 -2.47; N -1.35 2.77 1.26; B -2.17 -0.18 -2.57; B -2.71 -0.75 1.92; B 1.85 2.31 1.70; B 0.58 0.83 3.27; N 3.15 -0.79 1.12; B 2.76 -2.01 0.57; B -1.83 -2.72 1.13; B 3.44 0.53 0.52; B -0.92 -0.35 3.39"}, "highest_top": {"distance_from_the_lowest_site_Å": 5.8, "film's_bonds_changed_since_then": {"broken": {"B–N": 2, "B–B": 1}, "made": {"B–N": 2}}, "neighbours_Å": "B 2.32, N 2.47, N 2.62, B 2.62", "guest's_Bader_charge_e": 0.62, "cell's_moment_μB": 0, "highest_filled_level": {"over_the_film's_valence_edge_eV": 1.67, "share_on_the_guest": 0.28}, "film's_strain_energy_eV": -1.61, "atoms_within_3.6_Å_of_the_guest_xyz": "B 1.16 -0.54 1.94; N -0.15 0.25 2.45; N 0.65 -1.85 -1.74; B 1.65 -0.76 -1.89; B -0.16 1.74 2.04; B -2.18 -0.64 -1.83; N 1.01 -2.06 1.82; B -0.21 0.59 -2.91; N 1.21 0.30 -2.75; B -3.11 0.03 0.32; N -2.91 0.38 -1.08; N -1.14 -0.53 -2.90; N -1.65 2.58 -0.92; N 1.15 2.25 2.05; N 2.93 -0.87 -1.31; B -0.23 -1.67 -2.87; N 2.47 0.03 2.27; N -1.23 2.75 1.59; B -1.01 -0.66 3.19; B -0.60 2.84 -1.80; N -3.07 -1.33 0.71; B 1.05 -3.08 -1.11"}, "hops": [{"top_eV": 2.42, "top_is": "the highest point of a pull or a band, as no saddle converged", "neighbours_at_the_top_Å": "N 2.47, N 2.58, B 2.63, N 2.69, N 2.70", "next_site_eV": 2.03, "neighbours_there_Å": "N 2.49, N 2.52, B 2.63, B 2.68", "guest_moves_Å": 3.4, "film's_largest_move_Å": 1.2, "lesser_sites_passed": 1}, {"top_eV": 2.91, "neighbours_at_the_top_Å": "B 2.32, N 2.47, N 2.62, B 2.62", "next_site_eV": 1.33, "neighbours_there_Å": "B 2.40, N 2.47, N 2.47, B 2.50, N 2.50, B 2.62, B 2.68", "guest_moves_Å": 6.9, "film's_largest_move_Å": 0.4, "lesser_sites_passed": 2}, {"top_eV": 1.9, "neighbours_at_the_top_Å": "B 2.25, N 2.54, N 2.65, B 2.79", "next_site_eV": 1.48, "neighbours_there_Å": "B 2.31, N 2.40, B 2.42, N 2.52", "guest_moves_Å": 1.0, "film's_largest_move_Å": 0.6}], "film's_bonds_changed_at_the_end": {"broken": {"B–N": 1}, "made": {"B–N": 3}}, "lasting_change_in_the_film_eV": -0.17}}, "cell 3": {"search": "10 paths that a learned potential proposed, 439 pulls (92 of them drawing together atoms of the film that had lost a bond) and 8 bands met 139 sites and 42 converged saddles, in 27,660 force calls, of which the last 7,774 gained little or nothing.", "r²SCAN": {"lowest_site": {"film's_bonds_changed": {"broken": {"B–N": 6}, "made": {"B–B": 1, "B–N": 8}}, "neighbours_Å": "N 2.38, N 2.44", "guest's_Bader_charge_e": 1.25, "cell's_moment_μB": 0, "film's_strain_energy_eV": 2.1, "atoms_within_3.6_Å_of_the_guest_xyz": "N 1.55 1.14 1.40; N -1.94 1.16 0.93; N 0.45 2.04 -1.99; B -1.19 2.40 1.12; N -2.12 -1.25 1.95; B -2.26 0.24 2.27; B 1.92 1.98 -1.73; B 2.57 2.01 0.79; N -0.71 3.32 0.06; B 1.82 0.82 2.78; B -0.16 3.22 -1.24; B 1.43 -3.22 -0.34; N 0.41 -3.25 -1.40; N 0.89 -3.30 1.01; N 2.42 2.61 -0.52"}, "highest_top": {"distance_from_the_lowest_site_Å": 7.2, "film's_bonds_changed_since_then": {"broken": {"B–B": 1, "B–N": 10}, "made": {"B–N": 9, "B–B": 1}}, "neighbours_Å": "N 2.31, N 2.36, B 2.56, N 2.56, B 2.61, N 2.67", "guest's_Bader_charge_e": 1.2, "cell's_moment_μB": 0, "film's_strain_energy_eV": 4.92, "atoms_within_3.6_Å_of_the_guest_xyz": "N 1.35 0.44 -1.82; N 0.01 2.00 1.25; B -1.46 1.95 0.77; N -2.10 0.67 1.31; B 0.15 -2.60 -0.13; N 0.28 -2.16 -1.55; B 2.56 0.10 -1.12; B 1.37 -1.22 -2.21; B -2.91 0.00 0.33; B -1.68 0.01 2.50; B 0.27 1.55 2.59; B -2.30 1.98 -0.84; N -1.15 -2.94 0.35; B 0.98 1.50 -2.71; N -0.54 0.54 3.17; N 3.19 0.84 -0.08; N 2.72 -1.28 -1.43; B 0.80 3.13 0.84; N 1.35 -3.04 0.60; N -3.10 -1.41 0.46; N -3.31 0.91 -0.71; B -2.46 -2.53 -0.22"}, "hops": [{"top_eV": 1.81, "neighbours_at_the_top_Å": "N 2.35", "next_site_eV": 0.54, "neighbours_there_Å": "N 2.32, N 2.58, N 2.60, N 2.72", "guest_moves_Å": 4.5, "film's_largest_move_Å": 0.8}, {"top_eV": 3.86, "top_is": "the highest point of a pull or a band, as no saddle converged", "neighbours_at_the_top_Å": "N 2.32, N 2.52, N 2.59", "next_site_eV": 1.19, "neighbours_there_Å": "N 2.28, N 2.67, N 2.67, B 2.85", "guest_moves_Å": 0.7, "film's_largest_move_Å": 1.3, "lesser_sites_passed": 5}, {"top_eV": 2.41, "neighbours_at_the_top_Å": "N 2.33, B 2.60, N 2.77", "next_site_eV": 1.75, "neighbours_there_Å": "N 2.34, B 2.35, B 2.70", "guest_moves_Å": 0.5, "film's_largest_move_Å": 0.8, "lesser_sites_passed": 1}, {"top_eV": 4.09, "neighbours_at_the_top_Å": "B 2.69, N 2.73", "next_site_eV": 1.61, "neighbours_there_Å": "N 2.29, N 2.61, N 2.70, B 2.84", "guest_moves_Å": 0.4, "film's_largest_move_Å": 1.6, "lesser_sites_passed": 6}, {"top_eV": 3.03, "neighbours_at_the_top_Å": "N 2.47, N 2.50, B 2.85", "next_site_eV": 1.44, "neighbours_there_Å": "N 2.40, N 2.42, N 2.61", "guest_moves_Å": 5.7, "film's_largest_move_Å": 0.8, "lesser_sites_passed": 3}, {"top_eV": 5.5, "neighbours_at_the_top_Å": "N 2.31, N 2.36, B 2.56, N 2.56, B 2.61, N 2.67", "next_site_eV": 3.14, "neighbours_there_Å": "N 2.49, N 2.50", "guest_moves_Å": 13.3, "film's_largest_move_Å": 1.5, "lesser_sites_passed": 9}], "film's_bonds_changed_at_the_end": {"broken": {"B–B": 1, "B–N": 9}, "made": {"B–N": 7, "B–B": 1}}, "lasting_change_in_the_film_eV": -0.82}}}, "doubts": ["Some of these results are doubtful; see the notes after them."], "notes_on_the_results": {"doubts": ["At the lowest site in cell 1, the guest binds to or undoes a flaw of the cell's own (B with 4 bonds), which may hold some of the charge, and may be rarer in a real film.", "In cell 1 the guest leaves the film damaged, so a lower way probably exists, which may be a collective one."]}, "run_times": ["further relaxations at one charge, in r²SCAN at the searches' cutoff, in our DFT code, 3 runs (133 atoms): 66 to 88 s each on one H100.", "a stretch of the search for hops, in r²SCAN at the searches' cutoff, in our DFT code, 7 runs (133 atoms): 279 to 1,830 s each on one H100.", "searches for saddles and their ends with a learned potential, and not DFT, 6 runs (133 atoms): 187 to 288 s each on one shared H100.", "saddles from proposed paths, in r²SCAN at the searches' cutoff, in our DFT code, 3 runs (133 atoms): 202 to 316 s each on one H100.", "single points in r²SCAN, with the search for lower states, in our DFT code, 11 runs (132 to 133 atoms): 117 to 1,348 s each on 8 vCPUs (AMD EPYC 9755).", "single points in r²SCAN, then r²SCAN+rVV10, then PBEsol, with the search for lower states, in our DFT code, 6 runs (133 atoms): 145 to 342 s each on 8 vCPUs (AMD EPYC 9755).", "single points in HSE06, then DD-PBE0, with the search for lower states, in our DFT code, 6 runs (133 atoms): 24 to 41 s each on one H100.", "relaxations of the film with the guest taken out, in r²SCAN at the searches' cutoff, in our DFT code, 3 runs (132 atoms): 322 to 714 s each on 4 vCPUs (AMD EPYC 9755)."]}